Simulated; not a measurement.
{"step": "MoP(PF3)3* → MoP(PF3)2* + PF3*", "face": "β-Mo₂N(001)", "about": "Part of a network of reactions for the thermal atomic layer deposition of Mo2N on itself. In rev-vdW-DF2 it had the lowest surface energy of 12 endings with the film's own formula, of 8 low-index faces that aren't polar, each in its smallest cell. In rev-vdW-DF2's tests of this slab with Cl, CO and an adatom, a finer k-mesh than the energies' moved an energy of adsorption by up to 0.03 eV (1.3%), a wider cell (where the site was the same) by 0.01 eV (0.4%), and more held layers by 0.01 eV (0.6%), where the percentages are of those energies' mean size. In rev-vdW-DF2 3.5% of the bulk crystal's phonon modes are imaginary, down to 125i cm⁻¹, so it may distort, though this slab didn't. By that functional's static energies this ending would take up more N wherever the film is stable, so a lone fragment here binds to a face that would probably be partly covered. Vibrations are taken on a rigid slab, so by the reduced mass the stretch of a bond to one of its N, other than H's, can be a quarter or more too low. The film is taken to be this form of the crystal, though it may grow in another, or be amorphous.", "method": "Plane-wave PAW DFT in our DFT code. rev-vdW-DF2 made the structures and vibrations, from starts that learned potentials proposed, and r²SCAN+rVV10, optB88-vdW and RPBE are single points on those structures. optB88-vdW is close kin to rev-vdW-DF2, so their agreement shows little, and RPBE has no dispersion, so it binds large fragments too weakly. A star marks what is adsorbed. Each fragment is alone in its cell on a clean face, where a film that grows is crowded and rough. Energies are electronic, with no zero-point energy unless they say so. The slab is Mo108N54, with its lowest 108 atoms held, in a cell of 1.62 nm² by 27.5 Å, with a dipole correction. Its k-mesh is 2×2 shifted for structures and 2×2 shifted for energies, which are extrapolated from a Gaussian smearing of 0.2 eV. Each energy had a search for lower electronic states. rev-vdW-DF2's also tested for a magnet, and the other methods have spin only where it found one. Wavenumbers are with the slab held still, so by the reduced mass the stretch of a bond to one of its atoms is too low, by up to about half where that atom is much the lighter. Reactants and products are each at their lowest found, and apart, from runs that aren't among those timed here. Atoms count as bonded within 1.22 times the sum of their covalent radii plus 0.1 Å, and hollows of different stacking aren't told apart.", "search": "The learned potential PET-MAD began 36 scans and 80 guesses with the bonds half made, and refined the lowest, which it also tried at 24 other places. Another learned potential climbed from 32 copies of the lowest tops. DFT tried 1 of the lowest paths, and a lower one may exist. Moves between sites and conformers are taken to be faster than the step. One calculator jumped between all these structures, which is the likely cause of any warning on its trajectory's energy.", "known_errors": ["Against 15 barriers of small molecules on Ru, Rh, Ir and NiAl, derived from measurements (three are those of functionals that match molecular beams, one of them RPBE), the mean absolute error was 0.41 eV (46% of the mean size) in rev-vdW-DF2, 0.50 (55%) in r²SCAN+rVV10, 0.35 (39%) in optB88-vdW and 0.16 (18%) in RPBE. On average rev-vdW-DF2 put the 7 from the gas 0.56 eV (77%) too low, the 5 splittings on the surface 0.29 eV (31%) too low and the 3 recombinations 0.28 eV (22%) too high. In rev-vdW-DF2, 29 differences between them of over 0.2 eV (0.87 on average) were 58% off, and 86% had the right sign. So rev-vdW-DF2 missed our pass mark (0.2 eV and 25%, with differences under 50% off and 85% right in sign). RPBE met it. Trends between faces are barely tested. No measured case had a halogen, a precursor or a large ligand, or was on Mo or a silicide.", "In all 26 whole reactions that were checked against tabulated enthalpies (of metal halides, carbonyls and RuO₄), all four methods put the way from the gaseous precursor to the film too far uphill, by a mean 1.6 to 1.9 eV a molecule (47% to 57% of the mean size). Their spread doesn't show this error, and how it's shared among the steps is unknown.", "A random 162 steps were searched again on PET-MAD alone, about three times as hard and from another seed. In rev-vdW-DF2 its top was over 0.1 eV lower (about 14% of a typical barrier) in 24, and that much higher in 11. Only 10 of the lower ones were converged saddles that lead to the products, and those were at most 0.5 eV lower.", "As a test of the program alone, VASP made r²SCAN+rVV10 single points on the same structures for 1099 steps of smaller fragments without spin. Its barriers differed from our DFT code's by a mean 0.004 eV (0.6% of their mean size), and by at most 0.03."], "outcome": "On the lowest proposed path DFT couldn't converge this step's saddle, so the barrier is only an estimate, which may be too high or too low. The top is no stationary point: DFT relaxed it with its reacting coordinates held where PET-MAD's path was highest, and with springs on any other bond within the adsorbate that was about to part. Its distances from the slab were held too, as a first relaxation slid away from that point or was otherwise unsound. ", "reaction_energy_eV": {"rev-vdW-DF2": 0.25, "r²SCAN+rVV10": 0.26, "optB88-vdW": 0.28, "RPBE": 0.54, "range": "0.29 eV, 87% of their mean size (0.03 eV without RPBE)", "signs": "agree"}, "in_rev-vdW-DF2": {"apart": {"MoP(PF3)3*": "Mo to 4 Mo and 1 N; P to 4 Mo", "MoP(PF3)2*": "Mo to 3 Mo and 1 N; F to 1 Mo (×2); P to 4 Mo", "PF3*": "F to 1 Mo; P to 2 Mo"}, "at_the_top": {"bonds_to_the_slab_Å": {"Mo1–N(s)": [2.14], "Mo1–Mo(s)": [2.56, 2.93, 3.15], "F6–Mo(s)": [2.32], "F8–Mo(s)": [2.25], "F10–Mo(s)": [2.12], "P11–Mo(s)": [2.43, 2.51, 2.55, 2.65], "F12–Mo(s)": [2.27], "P14–Mo(s)": [2.48, 2.49, 2.51, 2.69]}, "own_bonds_Å": {"Mo1–P3": 2.35, "F2–P3": 1.58, "P3–F4": 1.58, "P3–F5": 1.57, "Mo1–P7": 2.23, "F6–P7": 1.72, "P7–F8": 1.74, "P7–F9": 1.59, "F10–P11": 2.1, "P11–F12": 1.77, "P11–F13": 1.64, "Mo1–P14": 2.53}, "bader_charge_e": -2.02, "bader_charges_e": {"Mo1": 0.69, "F2": -0.8, "P3": 2.25, "F4": -0.8, "F5": -0.79, "F6": -0.79, "P7": 1.7, "F8": -0.78, "F9": -0.78, "F10": -0.67, "P11": 1.0, "F12": -0.74, "F13": -0.8, "P14": -0.73}, "work_function_eV": {"clean": 4.16, "with_it": 5.09}, "d_band_centre_of_the_bonded_atoms_when_clean_eV": -0.31, "largest_move_of_a_slab_atom_Å": 0.24, "wavenumbers_cm-1": "143i 19 36 48 83 85 91 109 127 132 133 151 152 177 180 194 196 218 223 225 242 268 275 278 299 308 335 343 345 357 380 422 436 476 482 487 519 662 782 811 827 849", "structure_Å": "Mo1 0.00 0.00 1.76; F2 -2.37 0.03 4.28; P3 -0.87 0.40 3.91; F4 -0.91 1.88 4.45; F5 -0.14 -0.27 5.12; F6 3.38 1.29 1.90; P7 1.71 1.32 2.30; F8 1.75 3.00 1.90; F9 2.12 1.68 3.80; F10 1.78 -4.72 1.94; P11 1.87 -2.74 1.25; F12 3.50 -2.80 1.93; F13 1.28 -2.38 2.74; P14 -2.07 1.36 1.23; Mo(s) -0.16 1.44 -0.36; N(s) -0.16 -0.76 -0.24; Mo(s) -2.37 -0.65 -0.21; Mo(s) 2.05 -0.79 -0.19; Mo(s) 4.06 1.42 -0.31; Mo(s) 1.98 3.51 -0.28; Mo(s) 1.91 -4.84 -0.18; Mo(s) -0.11 -2.85 -0.29; Mo(s) 4.04 -2.85 -0.28; Mo(s) -4.32 1.41 -0.24; Mo(s) -2.29 3.39 -0.22"}}, "notes": ["Whatever has over nine atoms other than H is in a wider cell than the rest. Each energy is taken against its own cell's clean slab.", "In rev-vdW-DF2, r²SCAN+rVV10, optB88-vdW the top lies below the reactants or the products, so the barrier is only the rise to the higher of those."], "doubts": ["Some of these results are doubtful; see the notes after them."], "notes_on_the_results": {"doubts": ["The top had the program's warning on its electronic state: density in vacuum."]}, "run_times": ["a search for a fragment's poses with the learned potential PET-MAD (176 atoms): 2,271 s on 16 vCPUs (AMD EPYC).", "a search for a step's saddles with the learned potential PET-MAD (176 atoms): 10,081 s on 16 vCPUs (Intel Xeon).", "rev-vdW-DF2 search for a saddle and its ends in our DFT code, with the learned potential PET-MAD choosing the steps, 2 runs (176 atoms): 4,415 to 9,929 s each on 16 vCPUs (Intel Xeon).", "rev-vdW-DF2 relaxation of a slab in our DFT code (162 atoms): 446 s on 16 vCPUs (Intel Xeon).", "rev-vdW-DF2 single point on a slab in our DFT code, with a search for lower electronic states, 3 runs (162 to 176 atoms): 73 to 807 s each on 16 vCPUs (AMD EPYC, Intel Xeon).", "r²SCAN+rVV10 single point on a slab in our DFT code, with a search for lower electronic states, 2 runs (162 to 176 atoms): 229 to 323 s each on 16 vCPUs (AMD EPYC).", "optB88-vdW single point on a slab in our DFT code, with a search for lower electronic states, 2 runs (162 to 176 atoms): 88 to 178 s each on 16 vCPUs (Intel Xeon).", "RPBE single point on a slab in our DFT code, with a search for lower electronic states, 2 runs (162 to 176 atoms): 68 to 79 s each on 16 vCPUs (AMD EPYC).", "searches for saddles and their ends with a learned potential, and not DFT (176 atoms): 50 s on one shared H100.", "rev-vdW-DF2 relaxation of a held top in our DFT code, with the learned potential PET-MAD choosing the steps (176 atoms): 315 s on 16 vCPUs (AMD EPYC).", "rev-vdW-DF2 force constants of an adsorbate by finite differences in our DFT code, 3 runs (176 atoms): 1,256 to 3,491 s each on 16 vCPUs (AMD EPYC, Intel Xeon)."]}